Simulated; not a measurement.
{"formula": "SrCaNp2O8", "space_group": "P2/c", "property": "refractive index and optical absorption", "method": {"name": "r²SCAN by independent particles, moved to HSE06's gap, without excitons, local fields, phonons or spin–orbit coupling", "program": "dft", "known_error": "We have no test on magnets, and in our tests on 54 other crystals with direct gaps over 1.2 eV, it missed the refractive index measured below the gap by 3% on average."}, "notes": ["Spin–orbit coupling, which is left out, splits a partly filled f shell, and may change the gap and this spectrum markedly.", "The onsets share the error of HSE06's gap. We have no test on such magnets, and in our tests on four magnetic dioxides of actinides HSE06 missed the measured gap by 0.3 eV on average.", "Coordinates of k are in the reciprocal axes of the conventional cell.", "The remaining notes are on the crystal's structure and ground state.", "A partly filled 5f shell has several states in r²SCAN, and a calculation can end in one that is up to 0.1 eV per atom above the lowest, with another gap and another ranking of the magnetic orders. An order of the 5f electrons can distort a crystal far more here than it really does: in our tests it strained a cubic one by 3.5%.", "The ground state's moments on neptunium are the spins alone, without the orbital moments that spin–orbit coupling brings. The real moments on neptunium, and their order, may be quite different, or they may vanish.", "r²SCAN puts the filled 5f levels of neptunium too high and the empty ones too low, so the real gap may be much wider than r²SCAN's, as it was by 1.5 to 2 eV in our tests of three dioxides.", "With spin–orbit coupling a gap in r²SCAN is usually too narrow, so it needn't be nearer the real one than the gap without.", "r²SCAN can choose the wrong magnetic order, or give one to a crystal that really has none."], "caution": "Some of these results are doubtful; see the notes after them.", "structure": {"cell": {"a": 12.199, "b": 3.829, "c": 7.031, "beta": 102.33}, "sites": [["Sr", "2e", 0, 0.2219, 0.25], ["Ca", "2f", 0.5, 0.7257, 0.25], ["Np", "4g", 0.2576, 0.2506, 0.0048], ["O", "4g", 0.0939, 0.2824, 0.9588], ["O", "4g", 0.2161, 0.1853, 0.3306], ["O", "4g", 0.3002, 0.3124, 0.6805], ["O", "4g", 0.4205, 0.2229, 0.0516]], "relaxed_in": "r²SCAN", "starting_structure": "a calculated one, made by putting other elements into a structure from the Materials Project or the Crystallography Open Database and relaxing it with the learned potential PET-OMat"}, "values": {"refractive_index_at_long_wavelengths": 2.22, "electronic_permittivity": 4.91, "refractive_index_at_589_nm": 2.32, "refractive_index_at_589_nm_by_polarisation": {"at 16° from c": 2.23, "at 28° from a": 2.28, "along b": 2.43}, "birefringence_at_long_wavelengths": 0.171, "birefringence_at_589_nm": 0.204, "abbe_number": 14, "onset_of_direct_absorption_at_1_per_μm_eV": 3.07, "onset_above_band_gap_eV": 0.04, "onset_of_direct_absorption_at_10_per_μm_eV": 3.17, "direct_absorption_at_589_nm_per_μm": 0, "efficiency_of_an_ideal_solar_cell_0.5_μm_thick_by_direct_absorption_percent": 3.6}, "ground_state": {"method": "r²SCAN", "program": "dft", "energy_above_hull_meV_per_atom": 42, "magnetic_order": "antiferromagnetic", "kind_of_order_is_decided_in_this_method": false}, "notes_on_the_results": {"notes": ["Every transition is moved up by 1.88 eV, which makes the least direct gap 3.07 eV, as in HSE06. The band gap in HSE06 is 3.03 eV, and without phonons nothing is absorbed between the two.", "The transition across r²SCAN's least direct gap, at a point near k = (0.44, 0.33, 0), is weak: its Kane energy 2|p|²/m is 0.05 eV, as a mean over polarisations. No transition at that point up to 3.0 eV higher has a mean Kane energy of 1 eV.", "Some polarisation reaches 1 per μm at 3.07 eV, and at 4.15 eV all of them do, a spread of 1.08 eV. The first polarisation lies along c and the last perpendicular to the bc plane, 89° apart. In between, the strongest absorption falls back to 0.62 per μm, at 3.84 eV.", "Up to 10 eV, the mean ε₂, smoothed by 0.1 eV, has peaks of 1.7 at 3.4 eV, 4.9 at 4.7 eV, 4.3 at 7.0 eV and 4.3 at 7.6 eV.", "Sunlight (AM1.5G) offers 1.7 mA/cm² above the band gap of 3.03 eV, of which a film 500 nm thick on a mirror, with no reflection at its front, absorbs 1.4. With only the radiative loss of a perfect absorber with that gap, a film's efficiency would be 3.6%. That is as uncertain as the absorption near the edge.", "The shift exceeds the gap that it corrects, so the strength of the absorption near the edge is uncertain. Where that absorption is strong, the index is uncertain too, even at long wavelengths. In a magnet one shift for all transitions is crude, and those within an ion's own shell, which colour many such crystals, are missing. With Np, spin–orbit coupling could lower the edge by anything from almost nothing to about 1.2 eV, and no value from this spectrum is corrected for that. If p, d or f levels of Np form a band edge, spin–orbit coupling mixes them, which can brighten a weak or forbidden transition, though not one that parity forbids, and can shrink the spread between polarisations. r²SCAN misplaces the f levels of Np, so the transitions from or to them are unreliable.", "The remaining notes are on the crystal's structure and ground state.", "The crystal's relaxation began in space group R-3m with 12 atoms in the primitive cell, and didn't keep that symmetry.", "The magnetic order is undecided, since the lowest states are too close to rank with confidence."]}, "run_times": {"this_property": ["HSE06 single point with band energies, 2 runs (24 atoms, 30 k-points, bands at 8 k-points, spin-polarised): 9.3 to 11 min each on 16 vCPUs (AMD EPYC).", "PBEsol+U single point, 2 runs (24 atoms, 8 k-points, spin-polarised): 25 to 31 s each on 4 vCPUs (AMD EPYC).", "PBEsol+U search for the lowest filling of the orbitals (24 atoms, 8 k-points, spin-polarised, light settings): 73 s on 4 vCPUs (AMD EPYC).", "r²SCAN single point with independent-particle optics, 2 runs (24 atoms, 120 k-points, spin-polarised): 1.8 min (1 k-point for the optics, 99 empty bands) and 22 min (138 empty bands, k·p interpolation between the k-points) on 16 vCPUs (AMD EPYC).", "Together these used 12 vCPU-hours."]}}